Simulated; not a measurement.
{"formula": "Y4PtGa3", "space_group": "Pmm2", "property": "orbital make-up of the electronic states", "method": {"name": "r²SCAN, with Löwdin's projections of the states", "program": "our DFT code", "known_error": "In our tests on 61 crystals, our DFT code and VASP agreed within 0.05 eV on a centre and 1 point on a share nine times in ten, but another choice of orbitals often changes a share by 10 to 60% of itself, and typically moves a centre by 0.1 eV, or by 0.3 for an early metal's d and 0.7 for a metal's p."}, "notes": ["Our DFT code projects the states on free atoms' orbitals, made orthogonal by Löwdin's method, and our own script averages over energy, so counts and shares are approximate.", "A shell's centre is the mean energy of the middle 80% of its filled states, over all its element's atoms, and its marks are the means around their 10% and 90% points. Its count includes its share of the bonds, so a formally empty shell has one too.", "Energies are from the Fermi level, and states are counted down to −12 eV, or −17 for Y 4d, Ga 4s and Ga 4p. A shell may have gaps between its marks, so its centre is a mean and needn't be a level. Weight in a distant band can pull a mark far out, and the centre too.", "Densities of states are of both spins, and are converged to about 5%, except beside narrow peaks and in dips. Those at the Fermi level are averaged over about 0.1 eV, so beside a steep edge they take in its tail.", "The rest of the states lies in shells that aren't named, such as most elements' outer s, or in no orbital, as between the atoms. Most metals' empty p shells aren't projected on, so their neighbours' counts and shares take in part of that weight.", "The d shell of Y is wide enough to take in part of the neighbours' states, so its weight in the filled states and at the Fermi level can be too high.", "These states are calculated without spin–orbit coupling, which would split Pt 5d."], "structure": {"cell": {"a": 4.114, "b": 4.17, "c": 10.924}, "sites": [["Y", "1a", 0, 0, 0], ["Y", "1b", 0, 0.5, 0.2901], ["Y", "1c", 0.5, 0, 0.5139], ["Y", "1d", 0.5, 0.5, 0.787], ["Pt", "1a", 0, 0, 0.7277], ["Ga", "1b", 0, 0.5, 0.5683], ["Ga", "1c", 0.5, 0, 0.2205], ["Ga", "1d", 0.5, 0.5, 0.0767]], "relaxed_in": "r²SCAN", "starting_structure": "a calculated one from the Alexandria database"}, "values": {"filled_shells": {"Y 4d": {"electrons_per_atom": 1.9, "centre_eV": -1.81, "lower_mark_eV": -5.4, "upper_mark_eV": -0.2}, "Pt 5d": {"electrons_per_atom": 8.9, "centre_eV": -3.43, "lower_mark_eV": -4.0, "upper_mark_eV": -2.5}, "Ga 4s": {"electrons_per_atom": 1.1, "centre_eV": -6.27, "lower_mark_eV": -8.0, "upper_mark_eV": -2.9}, "Ga 4p": {"electrons_per_atom": 2.5, "centre_eV": -1.86, "lower_mark_eV": -5.2, "upper_mark_eV": -0.3}}, "states_at_the_fermi_level_per_eV_per_atom": 0.8, "mean_states_per_eV_per_atom_in_ranges_from_the_fermi_level": {"−1.5 to 0 eV": 0.74, "−0.3 to 0 eV": 1.0, "0 to 0.3 eV": 0.68, "0 to 1.5 eV": 0.65}, "shares_at_the_fermi_level_percent": {"Y 4d": 59, "Ga 4p": 25, "Pt 5d": 4, "Ga 4s": 1, "the rest": 11}, "states_at_the_fermi_level_per_eV_per_atom_of_its_element": {"Y 4d": 0.95, "Pt 5d": 0.23, "Ga 4s": 0.017, "Ga 4p": 0.53}}, "ground_state": {"method": "r²SCAN", "program": "our DFT code", "energy_above_hull_meV_per_atom": 38, "magnetic_order": "none"}, "notes_on_the_results": {"notes": ["Within 1.5 eV of the Fermi level the density of states, per eV and atom and averaged over about 0.1 eV, is highest (1.09) at −0.25 eV. Within 1.5 eV of the Fermi level it is lowest (0.49) at −1.30 eV."]}, "run_times": {"this_property": ["Our DFT code, r²SCAN single point with density of states (8 atoms, 324 k-points, 1,536-point k-mesh for the density of states): 37 s on 16 vCPUs (AMD EPYC)."]}}